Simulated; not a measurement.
{"formula": "Nd3GaO6", "space_group": "Cmc2_1", "property": "relaxed structure and formation energy", "method": {"name": "r²SCAN", "program": "our DFT code", "known_error": "On compounds of trivalent lanthanides with 4f in the core in our tests, it missed measured volumes by 1.5% and five formation enthalpies by 0.1 eV per atom on average. Its competing phases and elements may have used any of our builds. Put on one zero, their energies agreed within 0.13 meV per atom in nine of ten, but about one magnetic run in fifty ended in another state."}, "notes": ["A learned potential took the relaxation's first steps, and DFT finished it. No distortion of lower symmetry was looked for, except any that an order of spins or orbitals brings, so the crystal may be unstable against one.", "The hull is built from a list of measured and predicted phases of these elements, in the same method. Most of those were relaxed by a learned potential and then loosely by DFT, which in a few left the potential's cell as it was.", "A label such as Nd1 counts that element's sites, in the structure's order.", "The formation energy is relative to double hcp Nd, α-Ga and O₂ molecules.", "Our list of phases has no other structure of this formula, so none was compared.", "Nd is calculated as trivalent, with its 4f electrons held in the core, so their moment and levels are left out. Its PAW file is pslibrary's, regenerated with an added f projector that was set by agreement with VASP.", "Holding 4f in the core leaves false steps in formation energy from one lanthanide to the next. In our tests against measurement, and relative to La₂O₃, the sesquioxides in plain r²SCAN are bound too weakly by 0.4 eV for each Pr, 0.25 for Nd and 0.1 for Sm, and too strongly by up to 0.1 for Tb to Er and 0.2 for Tm. Gd's and Lu's, with 4f in the valence, are 0.15 and 0.2 too weak on that scale. The steps are smaller in alloys. The energy above the hull mostly cancels these steps. A frozen 4f shell overstates the lanthanides' contraction. In our r²SCAN tests against measured cells, insulators' volumes were typically 2% too large with Pr or Nd and 1 to 2% too small with Dy to Tm, against 0.5% too large with Y, La or Lu.", "The gap in r²SCAN is usually too narrow, but the 4f levels that are left out, above all Pr's and Tb's, can really lie inside a wide gap, and make the real one narrower still."], "structure": {"cell": {"a": 9.224, "b": 11.56, "c": 5.605}, "sites": [["Nd", "4a", 0, 0.1041, 0], ["Nd", "8b", 0.1927, 0.3938, 0.0438], ["Ga", "4a", 0, 0.3081, 0.5778], ["O", "4a", 0, 0.285, 0.2524], ["O", "4a", 0, 0.4577, 0.7074], ["O", "8b", 0.1537, 0.2398, 0.7441], ["O", "8b", 0.1594, 0.0131, 0.2738]], "relaxed_in": "r²SCAN", "before_relaxation": {"source": "a measured one from the Crystallography Open Database", "space_group": "Cmc2_1", "cell": {"a": 9.182, "b": 11.54, "c": 5.575}, "sites": [["Nd", "4a", 0, 0.105, 0], ["Nd", "8b", 0.1938, 0.394, 0.0413], ["Ga", "4a", 0, 0.3084, 0.5763], ["O", "4a", 0, 0.2847, 0.2593], ["O", "4a", 0, 0.4488, 0.6973], ["O", "8b", 0.1571, 0.2361, 0.7503], ["O", "8b", 0.1623, 0.0196, 0.2793]]}}, "values": {"formation_energy_eV_per_atom": -3.293, "energy_above_hull_meV_per_atom": 0, "band_gap_eV": 4.3, "gap_is_direct": false, "least_direct_gap_eV": 4.46, "density_g_per_cm3": 6.65, "volume_Å3_per_atom": 14.94, "magnetic_order_without_4f_moments": "none", "dimensions_of_bonding": 3, "is_polar": true, "nearest_neighbours_Å": {"Ga–O": 1.84, "Nd–O": 2.3}, "neighbours": {"Nd1": "7 O (4 at 2.37, 1 at 2.52 and 2 at 2.56 Å)", "Nd2": "7 O at 2.30 to 2.69 Å", "Ga": "4 O (1 at 1.84, 2 at 1.87 and 1 at 1.88 Å) [GaO₄ tetrahedron, angles 99 to 121°]", "O1 and O3": "1 Ga at 1.84 to 1.87 Å and 3 Nd at 2.38 to 2.56 Å", "O2": "1 Ga at 1.88 Å and 4 Nd (2 at 2.64 and 2 at 2.69 Å)", "O4": "4 Nd (1 at 2.30, 1 at 2.33 and 2 at 2.37 Å)"}, "shortest_distances_of_other_pairs_Å": {"Nd–Ga": 3.31, "Nd–Nd": 3.56}, "lowest_mixture_of_other_formulas": [{"formula": "Nd4Ga2O9", "space_group": "P2_1/c", "share_of_atoms": 0.75, "formation_energy_eV_per_atom": -3.157, "structure_is_from": "the Materials Project"}, {"formula": "Nd2O3", "space_group": "Ia-3", "share_of_atoms": 0.25, "formation_energy_eV_per_atom": -3.616, "structure_is_from": "the Materials Project"}], "energy_above_that_mixture_meV_per_atom": -20}, "measured": ["Measured at an unlisted temperature: a = 9.182 Å, b = 11.540 Å and c = 5.575 Å (Liu et al., Journal of Solid State Chemistry 177, 1796, 2004; COD 1534054). The relaxed volume is 1.2% larger. In the measured cell, the relaxed fractional coordinates put every atom within 0.13 Å of its measured place.", "Measured: volume 14.77 Å³/atom (diffraction)."], "notes_on_the_results": {"notes": ["Through its 7 O, Nd1 shares edges with 8 Nd and 1 Ga, and corners with 2 Nd and 1 Ga. Through its 7 O, Nd2 shares a face with 1 Nd, edges with 5 Nd and 1 Ga, and corners with 5 Nd and 3 Ga. Through its 4 O, Ga shares edges with 3 Nd, and corners with 7 Nd.", "The relaxed crystal is itself among the listed phases, one from the Materials Project, and the Materials Project or the COD lists a sample in its space group.", "No moments survive from a start with parallel spins.", "The band gap is indirect, from the zone-boundary point k = (0, 1, 0) to Γ. The least direct gap lies at Γ. Here k is in the reciprocal axes of the conventional cell."]}, "run_times": {"relaxation_and_ground_state": ["The learned potential PET-OMat, first guess at the structure, which DFT may not use (20 atoms): 11 s on 4 vCPUs (AMD EPYC).", "Our DFT code, r²SCAN single point, 2 runs (20 atoms): 22 s (120 k-points) and 30 s (36 k-points, spin-polarised) on 4 vCPUs.", "Our DFT code, r²SCAN relaxation (20 atoms, 36 k-points, 6 steps): 20 s on 4 vCPUs (AMD EPYC 9R45).", "Our DFT code, r²SCAN single point with band energies, 2 runs (20 atoms, 36 k-points): 14 s (bands at 8 k-points) and 44 s (bands at 56 k-points) on 4 vCPUs.", "Together these used 9.4 vCPU-minutes."]}}